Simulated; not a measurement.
{"formula": "TlGeON", "space_group": "Pca2_1", "property": "spin–orbit splittings at the band edges", "method": {"name": "r²SCAN with spin–orbit coupling", "program": "dft", "known_error": "In our tests on 11 semiconductors with no atom heavier than tellurium, r²SCAN's split-off energies were typically 5% under the measured ones (in Carrier and Wei, arXiv:cond-mat/0403409), while its gaps are usually too narrow, and its spin splittings have had only one test against measurement (Sakano et al., arXiv:1205.3005)."}, "notes": ["The bands, and so the gap, were made self-consistent with spin–orbit coupling, with no atom moved.", "Coordinates of k are in the reciprocal axes of the conventional cell.", "The remaining notes are on the crystal's structure and ground state.", "The gap in r²SCAN+rVV10 is typically 20 to 30% too narrow, by our tests.", "With spin–orbit coupling a gap in r²SCAN+rVV10 is usually too narrow, so it needn't be nearer the real one than the gap without."], "structure": {"cell": {"a": 5.457, "b": 9.41, "c": 5.064}, "sites": [["Tl", "4a", 0.025, 0.1455, 0], ["Ge", "4a", 0.0775, 0.5851, 0.0348], ["O", "4a", 0.0283, 0.2456, 0.4665], ["N", "4a", 0.1099, 0.5616, 0.3974]], "relaxed_in": "r²SCAN+rVV10", "starting_structure": "a calculated one from the Open Quantum Materials Database"}, "values": {"r²SCAN_gap_without_the_coupling_eV": 3.01, "r²SCAN_gap_with_the_coupling_eV": 2.84, "valence_top_at": "near k = (0, 0, 0.42)", "conduction_bottom_at": "near k = (0.42, 0.5, 0.42)", "valence_spin_splitting_meV": 0, "conduction_spin_splitting_meV": 37}, "ground_state": {"method": "r²SCAN+rVV10", "program": "dft", "energy_above_hull_meV_per_atom": 12, "magnetic_order": "none"}, "notes_on_the_results": {"notes": ["Without the coupling, neither edge is a threefold level that lies clear of the other bands, so no split-off energy is given.", "Spins at the valence edge: the band's two branches lie within 1 meV of each other. The edge lies 0.103 Å⁻¹ from the zone-boundary point k = (0, 0, 0.5), where time reversal makes them meet, and 42 meV higher than the band there. That is more than the splitting, so the edge has been moved by something else, and no linear coefficient describes it.", "Spins at the conduction edge: the band's two branches lie 37 meV apart. The edge lies 0.141 Å⁻¹ from the zone-boundary point k = (0.5, 0.5, 0.5), where time reversal makes them meet, and 262 meV lower than the band there. That is more than the splitting, so the edge has been moved by something else, and no linear coefficient describes it."]}, "run_times": {"this_property": ["r²SCAN single point, 2 runs (16 atoms): 11 s (36 k-points) and 28 s (150 k-points) on 4 vCPUs (Intel Xeon).", "r²SCAN single point with band energies, 2 runs (16 atoms, 36 k-points): 10 s (bands at 72 k-points) and 39 s (bands at 71 k-points) on 16 vCPUs (Intel Xeon).", "r²SCAN single point with band energies, 2 runs (16 atoms, 36 k-points): 22 s (bands at 10 k-points) and 45 s (bands at 49 k-points) on 4 vCPUs (Intel Xeon).", "r²SCAN+SOC single point with band energies (16 atoms, 36 k-points, with a search for the band edges over many further k-points): 67 s on 16 vCPUs (Intel Xeon).", "Together these used 38 vCPU-minutes."]}}